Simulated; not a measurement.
{"formula": "Ag2MgF8", "space_group": "P2_1/c", "property": "refractive index and optical absorption", "method": {"name": "r²SCAN by independent particles, moved to HSE06's gap, without excitons, local fields, phonons or spin–orbit coupling", "program": "dft", "known_error": "In our tests on 54 crystals with direct gaps over 1.2 eV, it missed the refractive index measured below the gap by 3% on average, while Abbe numbers were about a quarter too high, and absorption near the edge was often only half the measured."}, "notes": ["If this gap lies between the filled and the empty d levels of Ag, excitations within that shell can absorb light far below it.", "The onsets share the error of HSE06's gap. In our one test on a compound with trivalent Cu, Ag or Au, the mixed-valent AgO, HSE06's gap was a few tenths of an eV narrower than the measured one, though it often overstates other metals' gaps between d levels.", "Coordinates of k are in the reciprocal axes of the conventional cell.", "The remaining notes are on the crystal's structure and ground state.", "In our tests on oxides and fluorides of Cu or Ag that is beyond divalent, the gap in r²SCAN was typically 45 to 65% narrower than HSE06's, which may itself be too wide."], "structure": {"cell": {"a": 5.47, "b": 5.186, "c": 10.903, "beta": 108.99}, "sites": [["Ag", "4e", 0.3609, 0.2227, 0.3263], ["Mg", "2a", 0, 0, 0], ["F", "4e", 0.0601, 0.1381, 0.1795], ["F", "4e", 0.1585, 0.2013, 0.4425], ["F", "4e", 0.3334, 0.6908, 0.5306], ["F", "4e", 0.4389, 0.7305, 0.2871]], "relaxed_in": "r²SCAN", "starting_structure": "a guess, made by putting other elements into another crystal's structure, and relaxing or resizing it with learned potentials"}, "values": {"refractive_index_at_long_wavelengths": 1.75, "electronic_permittivity": 3.05, "refractive_index_at_589_nm": 1.81, "refractive_index_at_589_nm_by_polarisation": {"along b": 1.5, "at 45° from a": 1.91, "at 26° from c": 1.98}, "birefringence_at_long_wavelengths": 0.423, "birefringence_at_589_nm": 0.48, "abbe_number": 15, "onset_of_direct_absorption_at_1_per_μm_eV": 3.32, "onset_above_band_gap_eV": 0.13, "onset_of_direct_absorption_at_10_per_μm_eV": 4.22, "direct_absorption_at_589_nm_per_μm": 0, "efficiency_of_an_ideal_solar_cell_0.5_μm_thick_by_direct_absorption_percent": 2.1}, "ground_state": {"method": "r²SCAN", "program": "dft", "energy_above_hull_meV_per_atom": 0, "magnetic_order": "none"}, "notes_on_the_results": {"notes": ["Every transition is moved up by 1.60 eV, which makes the least direct gap 3.21 eV, as in HSE06. That is also its band gap, to within 0.02 eV.", "The transition across r²SCAN's least direct gap, at a point near k = (0.5, 0.43, 0), is forbidden or nearly so: its Kane energy 2|p|²/m is under 0.01 eV. The first transition at that point whose mean Kane energy is 1 eV or more lies 2.46 eV higher.", "Some polarisation reaches 1 per μm at 3.29 eV, and at 3.39 eV all of them do, a spread of 0.09 eV. The first polarisation lies along b and the last at 35° from c, 90° apart.", "Up to 10 eV, the mean ε₂, smoothed, has peaks of 2.9 at 5.2 eV and 7.3 at 6.4 eV.", "Sunlight (AM1.5G) offers 1.1 mA/cm² above the band gap of 3.19 eV, of which a film 500 nm thick on a mirror, with no reflection at its front, absorbs 0.8. With only the radiative loss of a perfect absorber with that gap, a film's efficiency would be 2.1%.", "In hindsight, the test on AgO probably shows no error of HSE06's."]}, "run_times": {"this_property": ["HSE06 single point with band energies (22 atoms, 36 k-points, bands at 8 k-points): 47 s on 16 vCPUs (AMD EPYC).", "r²SCAN single point with independent-particle optics, 2 runs (22 atoms, 60 k-points): 23 s (1 k-point for the optics, 32 empty bands) and 11 min (64 empty bands) on 4 vCPUs (AMD EPYC).", "Together these used 60 vCPU-minutes."]}}